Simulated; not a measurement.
{"material": "amorphous SiO₂/largely crystalline HfO₂ with an oxide layer of 75% Be and 25% Sr", "family": "dipole layers between amorphous silica and largely crystalline hafnia", "design": {"dopant": "Be", "codopant": "Sr", "share": 25}, "added_cations_1e14_per_cm2": {"Be": 5.44, "Sr": 1.81}, "method": "Learned potentials made this structure. NEP89 quenched the two films, and PET-MAD relaxed them, and then, with every mass set to 25 u, melted the middle of the stack at 5000 K, held it at 3200 K for 4.5 ps, cooled it to 1400 K in 9 ps and then to 100 K, and relaxed it. r²SCAN at 500 eV (PAW, Γ point, dipole correction) then relaxed it for up to 12 steps, towards 0.12 eV/Å. Atoms tagged 0 stayed where the potentials put them, and those tagged 2 moved as one body. The undoped stacks' and crystalline oxides' values were calculated beforehand in the DFT code, with the same PAW files. A threshold shift is the vacuum step of a blank, which is the same stack with a layer of HfO₂, less this stack's.", "check_against_measurements": "This method missed its check: for six elements, differences between mean shifts were 0.32 V off, where 0.25 was allowed and predicting no change gives 0.44. That supports a large change's direction, and not its size. The other quantities are unchecked. No measured shift was compared for Be. Measured with Sr alone, in other stacks: the most negative of five caps of unknown dose (Kirsch et al., Applied Physics Letters, 2008), whose shifts were 0.25 to 0.6 V in size (Sivasubramani et al., VLSI Symposium 2007).", "limits": "There is no silicon channel, gate metal or fixed charge, and the layer was put at the interface by hand. The potentials have no explicit long-range electrostatics. PET-MAD's energies favour large dipoles more than r²SCAN's do, so it probably exaggerates differences between layers. The slab's free faces can set its gap. The melt's height is fixed by an assumed volume for each oxide, which the added thickness mostly repeats.", "note": "This is one small glass. Its step scatters from glass to glass by 0.6 to 1.2 V, depending on the layer, so only the mean of many is a prediction. A state's shares are as the DFT code divides it among the atoms, and another division would give other shares.", "zero_of_the_shifts": "The blank only adds HfO₂ to HfO₂, which should shift nothing, yet its vacuum step lies 0.26 ± 0.05 V from that of the stack with no layer, for an unknown cause. So the zero of these shifts is unsure by about that much, and those from the blank were mostly more negative than the measured ones.", "threshold_shift_of_all_cells_V": {"mean": -0.321, "standard_error": 0.072, "cells": 128, "mean_from_the_stack_with_no_layer": -0.056}, "r2SCAN": {"vacuum_step_hafnia_less_silica_eV": -1.415, "slab_gap_eV": 4.105, "highest_filled_state_shares": {"O": 0.94, "Si": 0.03, "Hf": 0.01, "Be": 0.0, "Sr": 0.02}, "lowest_empty_state_shares": {"O": 0.39, "Si": 0.0, "Hf": 0.61, "Be": 0.01, "Sr": 0.0}, "threshold_shift_V": 0.312, "largest_force_left_eV_per_angstrom": 0.1, "dopants": {"Be": {"effective_coordination_number": 3.26, "oxygen_bond_angstrom": 1.582, "share_of_its_oxygens_on_Si": 0.33, "share_of_its_oxygens_on_Hf": 0.78}, "Sr": {"effective_coordination_number": 5.49, "oxygen_bond_angstrom": 2.534, "share_of_its_oxygens_on_Si": 0.67, "share_of_its_oxygens_on_Hf": 0.5}}, "Si_O_Si_bridges": 40, "oxygens_on_one_Si": 16, "O_O_bonds": 0}, "structure_from_the_learned_potentials": {"cell_angstrom": [10.5, 10.5, 28.0], "elements": "O Si O Si O O Si Si O Si O Si O O O O Si O O O O Si Si O O O Si O O O O O Si O O O O Si O O O O Si O O Si Si Si O O O Si O O Si O O O O O O Si Si O O O O O Si Si Si Si O O O O O Hf O Hf O Hf O O O O Hf O O O Hf O O O Hf Hf O O O O O Hf O O O Hf O O O O O Hf Hf Hf Hf Hf Hf O O Hf O O O O Hf Hf O Hf O O Hf O Hf O O O O Hf Hf Hf O O O O Be Be Sr O O Sr O Be O O Be O Be Be O O", "tags": "1100011110000011101010000110011010101000100101000000110010011111111111001212111211112212122112111112212212221221121221222122121222221111221212111111111111111111", "positions_angstrom": [[0.685, 8.197, 13.05], [6.811, 2.352, 11.196], [5.775, 4.204, 5.551], [0.482, 7.724, 6.194], [7.397, 4.171, 7.561], [2.834, 3.822, 9.996], [5.721, 10.32, 10.852], [6.827, 9.504, 13.539], [6.396, 3.755, 11.851], [7.151, 4.893, 6.114], [1.87, 5.605, 8.429], [2.647, 4.184, 8.44], [4.549, 8.046, 6.452], [10.038, 4.964, 7.426], [6.947, 2.608, 9.612], [7.594, 5.311, 9.982], [6.392, 6.426, 9.852], [0.224, 9.252, 5.65], [7.338, 7.783, 9.851], [6.677, 8.81, 7.565], [5.441, 1.35, 11.352], [1.114, 0.074, 6.102], [10.056, 5.0, 5.794], [2.691, 8.866, 8.355], [0.391, 0.531, 7.471], [1.36, 4.728, 12.204], [2.318, 3.642, 11.504], [0.072, 7.45, 7.77], [1.223, 1.496, 5.321], [10.162, 5.894, 9.926], [2.66, 9.841, 13.512], [8.544, 4.627, 5.29], [2.914, 9.543, 9.784], [0.797, 4.043, 5.314], [3.633, 3.65, 12.47], [3.434, 2.932, 5.605], [6.951, 10.295, 9.808], [5.918, 7.465, 7.083], [4.088, 4.281, 7.704], [10.306, 6.548, 5.312], [2.136, 5.243, 15.316], [8.363, 1.619, 7.656], [0.286, 5.98, 8.45], [1.385, 2.309, 11.496], [2.669, 10.062, 6.156], [8.896, 5.555, 10.906], [9.507, 0.617, 8.278], [7.537, 9.067, 8.911], [5.611, 6.534, 8.375], [2.092, 7.518, 6.142], [8.942, 9.605, 8.383], [4.738, 3.371, 6.508], [7.996, 1.612, 11.892], [10.066, 1.187, 9.732], [7.131, 2.637, 8.045], [1.788, 3.089, 7.568], [9.344, 4.291, 11.873], [5.706, 2.26, 7.278], [6.842, 6.506, 6.146], [8.608, 6.721, 11.977], [4.481, 9.727, 10.024], [0.88, 1.015, 10.648], [3.622, 5.584, 15.698], [5.425, 6.202, 11.147], [3.564, 6.984, 16.643], [2.321, 8.704, 11.043], [5.945, 9.426, 12.182], [2.152, 0.479, 9.805], [1.632, 9.287, 12.395], [10.476, 4.459, 13.032], [1.808, 2.898, 5.93], [3.081, 8.616, 6.79], [10.304, 5.802, 13.947], [2.044, 9.029, 22.706], [8.735, 7.874, 18.249], [5.544, 9.027, 22.702], [8.418, 9.439, 13.252], [10.198, 8.59, 16.952], [5.776, 3.709, 14.355], [3.795, 2.63, 22.268], [10.285, 0.088, 16.7], [3.96, 4.055, 18.603], [7.62, 2.774, 18.236], [2.508, 0.044, 18.474], [3.797, 4.099, 20.877], [7.296, 4.098, 20.886], [7.318, 6.11, 18.389], [2.053, 6.586, 22.651], [7.452, 10.45, 16.86], [0.294, 4.102, 20.89], [7.293, 2.625, 22.273], [4.861, 9.759, 16.366], [6.253, 7.76, 17.718], [9.043, 6.585, 22.658], [5.324, 7.911, 15.982], [8.828, 1.46, 17.454], [2.435, 0.888, 15.524], [9.33, 7.848, 15.48], [0.994, 7.136, 17.654], [2.048, 3.778, 22.698], [7.298, 1.373, 20.687], [4.351, 0.917, 18.061], [3.802, 6.627, 20.692], [0.286, 1.376, 20.692], [1.679, 8.85, 16.003], [5.547, 5.216, 21.174], [0.292, 9.348, 20.892], [7.297, 6.626, 20.695], [0.03, 2.616, 17.222], [3.793, 9.347, 20.885], [9.042, 3.776, 22.706], [9.398, 7.671, 13.498], [0.336, 5.34, 18.238], [3.795, 7.878, 22.279], [1.501, 1.183, 17.189], [0.294, 7.881, 22.286], [9.044, 5.217, 21.182], [5.276, 2.552, 19.02], [5.545, 1.333, 22.638], [7.294, 7.878, 22.282], [3.793, 1.372, 20.686], [8.873, 0.094, 19.034], [7.296, 9.345, 20.888], [5.546, 6.583, 22.652], [6.537, 3.466, 16.111], [0.292, 2.629, 22.276], [5.645, 10.3, 19.09], [5.545, 10.461, 21.169], [0.296, 6.628, 20.7], [9.042, 9.028, 22.71], [2.042, 10.464, 21.175], [5.542, 3.775, 22.699], [5.182, 4.91, 12.748], [6.51, 8.188, 14.443], [8.405, 2.633, 15.719], [2.122, 4.879, 18.991], [2.042, 1.337, 22.643], [9.042, 10.465, 21.176], [7.346, 9.361, 18.545], [2.047, 5.218, 21.176], [4.608, 6.156, 14.528], [9.04, 1.334, 22.649], [9.039, 5.219, 19.044], [5.605, 5.244, 19.064], [9.892, 3.446, 15.812], [6.788, 2.456, 19.457], [9.307, 1.209, 13.604], [6.425, 0.333, 14.379], [10.267, 4.922, 16.392], [4.309, 1.57, 13.859], [10.484, 3.333, 14.216], [0.637, 5.395, 15.213], [2.972, 2.484, 17.815], [5.447, 1.7, 16.431], [2.204, 7.692, 16.819], [7.12, 5.289, 16.654], [2.281, 9.92, 15.029], [6.127, 0.305, 15.94], [4.393, 4.498, 16.644], [0.589, 10.487, 11.896]]}, "structure_after_r2SCAN": {"cell_angstrom": [10.5, 10.5, 28.0], "elements": "O Si O Si O O Si Si O Si O Si O O O O Si O O O O Si Si O O O Si O O O O O Si O O O O Si O O O O Si O O Si Si Si O O O Si O O Si O O O O O O Si Si O O O O O Si Si Si Si O O O O O Hf O Hf O Hf O O O O Hf O O O Hf O O O Hf Hf O O O O O Hf O O O Hf O O O O O Hf Hf Hf Hf Hf Hf O O Hf O O O O Hf Hf O Hf O O Hf O Hf O O O O Hf Hf Hf O O O O Be Be Sr O O Sr O Be O O Be O Be Be O O", "tags": "1100011110000011101010000110011010101000100101000000110010011111111111001212111211112212122112111112212212221221121221222122121222221111221212111111111111111111", "positions_angstrom": [[0.684, 8.149, 12.98], [6.806, 2.372, 11.193], [5.775, 4.204, 5.551], [0.482, 7.724, 6.194], [7.397, 4.171, 7.561], [2.807, 3.8, 9.989], [5.711, 10.343, 10.801], [6.794, 9.464, 13.436], [6.353, 3.787, 11.79], [7.151, 4.893, 6.114], [1.87, 5.605, 8.429], [2.647, 4.184, 8.44], [4.549, 8.046, 6.452], [10.038, 4.964, 7.426], [6.956, 2.602, 9.609], [7.569, 5.307, 9.934], [6.387, 6.437, 9.839], [0.224, 9.252, 5.65], [7.341, 7.786, 9.847], [6.677, 8.81, 7.565], [5.445, 1.361, 11.336], [1.114, 0.074, 6.102], [10.056, 5.0, 5.794], [2.691, 8.866, 8.355], [0.391, 0.531, 7.471], [1.305, 4.723, 12.163], [2.274, 3.635, 11.49], [0.072, 7.45, 7.77], [1.223, 1.496, 5.321], [10.143, 5.902, 9.918], [2.652, 9.828, 13.476], [8.544, 4.627, 5.29], [2.914, 9.568, 9.762], [0.797, 4.043, 5.314], [3.591, 3.662, 12.444], [3.434, 2.932, 5.605], [6.961, 10.308, 9.79], [5.918, 7.465, 7.083], [4.088, 4.281, 7.704], [10.306, 6.548, 5.312], [2.035, 5.284, 15.209], [8.363, 1.619, 7.656], [0.286, 5.98, 8.45], [1.36, 2.291, 11.504], [2.669, 10.062, 6.156], [8.863, 5.532, 10.866], [9.507, 0.617, 8.278], [7.537, 9.067, 8.911], [5.611, 6.534, 8.375], [2.092, 7.518, 6.142], [8.942, 9.605, 8.383], [4.738, 3.371, 6.508], [7.985, 1.65, 11.915], [10.047, 1.19, 9.734], [7.131, 2.637, 8.045], [1.788, 3.089, 7.568], [9.307, 4.253, 11.803], [5.706, 2.26, 7.278], [6.842, 6.506, 6.146], [8.532, 6.677, 11.947], [4.476, 9.808, 9.94], [0.857, 1.004, 10.646], [3.518, 5.623, 15.593], [5.398, 6.239, 11.113], [3.463, 7.019, 16.535], [2.364, 8.708, 11.022], [5.893, 9.395, 12.094], [2.127, 0.486, 9.795], [1.634, 9.261, 12.359], [10.418, 4.424, 12.975], [1.808, 2.898, 5.93], [3.081, 8.616, 6.79], [10.212, 5.771, 13.875], [1.926, 9.063, 22.528], [8.63, 7.9, 18.101], [5.426, 9.061, 22.524], [8.383, 9.399, 13.139], [10.113, 8.67, 16.862], [5.724, 3.742, 14.267], [3.677, 2.663, 22.09], [10.176, 0.159, 16.443], [3.837, 4.063, 18.458], [7.51, 2.799, 18.087], [2.349, 0.081, 18.365], [3.679, 4.133, 20.699], [7.178, 4.132, 20.708], [7.199, 6.14, 18.227], [1.935, 6.62, 22.472], [7.354, 10.47, 16.731], [0.176, 4.136, 20.712], [7.175, 2.659, 22.095], [4.768, 9.764, 16.187], [6.138, 7.8, 17.593], [8.925, 6.619, 22.48], [5.233, 7.907, 15.845], [8.731, 1.486, 17.321], [2.458, 0.906, 15.473], [9.316, 7.869, 15.388], [0.894, 7.201, 17.552], [1.93, 3.812, 22.52], [7.18, 1.407, 20.508], [4.231, 0.921, 17.846], [3.684, 6.661, 20.514], [0.168, 1.41, 20.514], [1.611, 8.913, 15.929], [5.429, 5.25, 20.996], [0.174, 9.381, 20.714], [7.179, 6.659, 20.517], [-0.08, 2.645, 17.141], [3.674, 9.381, 20.707], [8.924, 3.81, 22.528], [9.383, 7.651, 13.411], [0.221, 5.426, 18.153], [3.677, 7.912, 22.101], [1.392, 1.222, 17.057], [0.176, 7.915, 22.108], [8.926, 5.251, 21.004], [5.165, 2.548, 18.827], [5.427, 1.367, 22.46], [7.176, 7.911, 22.104], [3.675, 1.406, 20.508], [8.808, 0.084, 18.856], [7.178, 9.379, 20.71], [5.427, 6.617, 22.474], [6.464, 3.492, 16.014], [0.174, 2.663, 22.098], [5.517, 10.329, 18.909], [5.427, 10.495, 20.991], [0.178, 6.662, 20.522], [8.924, 9.062, 22.532], [1.924, 10.498, 20.997], [5.423, 3.809, 22.521], [5.134, 4.939, 12.681], [6.466, 8.152, 14.34], [8.324, 2.675, 15.604], [2.008, 4.91, 18.83], [1.924, 1.371, 22.465], [8.924, 10.499, 20.998], [7.227, 9.381, 18.403], [1.929, 5.252, 20.998], [4.512, 6.187, 14.424], [8.922, 1.368, 22.471], [8.9, 5.241, 18.891], [5.5, 5.246, 18.89], [9.812, 3.47, 15.734], [6.655, 2.448, 19.277], [9.269, 1.147, 13.63], [6.404, 0.304, 14.26], [10.174, 4.95, 16.316], [4.275, 1.581, 13.786], [10.438, 3.312, 14.169], [0.542, 5.425, 15.147], [2.868, 2.507, 17.66], [5.37, 1.704, 16.255], [2.11, 7.737, 16.728], [7.011, 5.352, 16.484], [2.288, 9.94, 14.982], [6.058, 0.304, 15.797], [4.293, 4.521, 16.51], [0.579, 10.453, 11.874]]}, "run_times": ["melt and quench of 2 cells with the learned potential PET-MAD, 64 runs (160 atoms): 2,404 to 5,234 s each on 4 vCPUs (AMD EPYC, Intel Xeon).", "r²SCAN relaxation, 128 runs (160 atoms): 104 to 851 s each on 16 vCPUs (AMD EPYC, Intel Xeon).", "HSE06 single point, 4 runs (160 atoms): 372 to 573 s each on 16 vCPUs (AMD EPYC, Intel Xeon)."]}